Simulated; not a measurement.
{"material": "amorphous Ga₂Sr₂O₅ on Si", "family": "amorphous insulators on silicon, germanium and other cubic channels", "design": {"channel": "Si", "host": "Ga", "guest": "Sr", "share": 0.5, "nitrogen": 0}, "what": "band alignment of amorphous Ga₂Sr₂O₅ and Si(001), as the mean of 10 stacks", "method": "A stack is periodic, with two abrupt interfaces on Si(001), and has no native oxide, interlayer, hydrogen or fixed charge. The insulator has just enough extra anions to take the electrons of the faces' cut bonds. The insulator was melted and quenched between the faces by the learned potential PET-MAD, with every mass set to 25 u, under restraints that keep the channel whole, its back bonds free of anions, the anions apart and the film unpolarised. Then r²SCAN relaxed it for up to about eight steps at one k-point, with the channel's inner planes held, and lined up the two sides by the potentials at their atoms. The insulator's edges are medians over 6 cells of the glass alone, which PET-MAD quenched and r²SCAN relaxed. They are from PBE0 with 1/ε∞ of exact exchange, in one snapshot of PET-MAD's zero-point and 300 K vibrations. The channel's edges are HSE06's at r²SCAN's lattice, with the valence edge raised as spin–orbit coupling raises r²SCAN's. The code is our DFT code, but for the channel's lattice and spin–orbit shift and the glass's ε∞, which are VASP's. The optical permittivity is from r²SCAN in VASP.", "check_against_measurements": {"summary": "This method failed its check, against internal photoemission from one group on 12 channels and photoemission from seven groups on silicon. Between channels, a change in the insulator's conduction edge over the channel's valence edge was 0.68 eV off (root mean square), where 0.5 was allowed and predicting no change gives 0.70. A change of insulator was 0.69 eV off for electrons, against 0.64, and 0.87 for holes, against 0.92. Without silica, both were about twice as far off as predicting no change. Against internal photoemission, the conduction edges of insulators other than silica lay 0.5 eV too low on silicon, on average, and 0.5 eV too high on germanium. Barriers for holes were 0.7 eV too high on average, and Al₂O₃'s and HfO₂'s on silicon 0.9 to 2.3 eV too high. Nine of the alloy channels weren't compared, SiGe among them. The channel's gap, which the barrier for electrons subtracts, is unchecked, as are the density, the permittivity and the bonds.", "properties": {}}, "caveats": ["The potential feels no long-range field, and it sets where the ions near the interface end up, and so the interface's dipole. Melting eight pairs again in r²SCAN moved their mean barriers by up to 0.7 eV, and the standard errors leave that out.", "A stack has a gap if r²SCAN gives it over 0.3 eV at its one k-point. The others are averaged in, and the mean is unsound if they are the majority.", "By our own rule, a cell is partly crystallised if its cations' strongest Bragg peak is over half a perfect crystal's. Glassy ones have 0.15 to 0.4 of it, and some lie between.", "The hybrid's gaps of these glasses can miss those of real films by about 2 eV either way. Silica's is 9.9 eV against a measured 8.9 (Afanas'ev and Stesmans, 2000)."], "percent_of_stacks_with_a_gap": 90.0, "channel_gap_ev": 1.117, "values": {"electron_barrier_ev": 0.602, "hole_barrier_ev": 3.541, "insulator_gap_ev": 5.26, "density_g_cm3": 4.541, "optical_permittivity": 3.152}, "standard_errors_of_sampling": {"electron_barrier_ev": 0.123, "hole_barrier_ev": 0.147, "insulator_gap_ev": 0.108, "density_g_cm3": 0.025, "optical_permittivity": 0.014}, "standard_deviation_between_stacks_ev": 0.368, "with_the_glass_edges_from": {"r2scan": {"electron_barrier_ev": -0.156, "hole_barrier_ev": 2.064}, "hse06": {"electron_barrier_ev": 0.137, "hole_barrier_ev": 2.797}, "dielectric_dependent_pbe0_at_rest": {"electron_barrier_ev": 0.669, "hole_barrier_ev": 3.6}}, "partly_crystallised_but_counted_with_the_rest": {"stacks": "0 of 10", "cells_of_the_glass": "0 of 6"}, "definitions": "The barrier for holes is the channel's valence edge less the insulator's, and that for electrons is the insulator's conduction edge less the channel's. By our own rule, the glass's valence edge passes over one filled level for every 20 anions, which in oxides usually puts it 0.2 to 0.7 eV under the highest, and with nitrogen can put it further. Its conduction edge passes over up to as many empty levels that are spread over fewer than ten atoms.", "run_times": ["r²SCAN and HSE06 on the channel's crystal in our DFT code (8 atoms): 26 s on 16 vCPUs (Intel Xeon).", "melt, quench and vibrations of the glass with PET-MAD, 6 runs (108 atoms): 1,003 to 1,596 s each on 4 vCPUs (AMD EPYC, Intel Xeon).", "r²SCAN relaxation of the glass in our DFT code, 6 runs (108 atoms): 214 to 1,415 s each on 16 vCPUs (Intel Xeon).", "levels of the glass in our DFT code, once with HSE06 and twice with dielectric-dependent PBE0, 6 runs (108 atoms): 373 to 773 s each on 16 vCPUs (AMD EPYC, Intel Xeon).", "melt and quench of the insulator on the channel with PET-MAD, 10 runs (230 atoms): 695 to 1,423 s each on 16 vCPUs (AMD EPYC, Intel Xeon).", "r²SCAN relaxation of the stack in our DFT code, 10 runs (230 atoms): 183 to 708 s each on 16 vCPUs (AMD EPYC, Intel Xeon)."]}